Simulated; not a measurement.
{"formula": "Ba2GaSbN", "space_group": "P2_1/m", "property": "orbital make-up of the electronic states", "method": {"name": "r²SCAN+rVV10, with Löwdin's projections of the states", "program": "our DFT code", "known_error": "In our tests on 61 crystals, our DFT code and VASP agreed within 0.05 eV on a centre and 1 point on a share nine times in ten, but another choice of orbitals often changes a share by 10 to 60% of itself, and typically moves a centre by 0.1 eV, or by 0.3 for an early metal's d and 0.7 for a metal's p."}, "notes": ["Our DFT code projects the states on free atoms' orbitals, made orthogonal by Löwdin's method, and our own script averages over energy, so counts and shares are approximate.", "A shell's centre is the mean energy of the middle 80% of its filled states, over all its element's atoms, and its marks are the means around their 10% and 90% points. Its count includes its share of the bonds, so a formally empty shell has one too.", "What a shell has below the lowest energy that is counted, as in the 2s bands of N, O and F, is left out, so its count can be short.", "Energies are from the Fermi level, and states are counted down to −12 eV, or −17 for Ba 5p, Ga 4s and Sb 5s. A shell may have gaps between its marks, so its centre is a mean and needn't be a level. Weight in a distant band can pull a mark far out, and the centre too.", "Densities of states are of both spins, and are converged to about 5%, except beside narrow peaks and in dips. Those at the Fermi level are averaged over about 0.1 eV, so beside a steep edge they take in its tail.", "The rest of the states lies in shells that aren't named, such as most elements' outer s, or in no orbital, as between the atoms. Most metals' empty p shells aren't projected on, so their neighbours' counts and shares take in part of that weight.", "The empty d shell of Ba is projected on for the shares, and not for the counts.", "The d shell of Ba is wide enough to take in part of the neighbours' states, so its weight at the Fermi level can be too high.", "These states are calculated without spin–orbit coupling, which would split Ba 5p and Sb 5p."], "values": {"filled_shells": {"Ba 5p": {"electrons_per_atom": 5.9, "centre_eV": -13.71, "lower_mark_eV": -14.4, "upper_mark_eV": -12.7}, "Ga 4s": {"electrons_per_atom": 1.2, "centre_eV": -7.22, "lower_mark_eV": -13.7, "upper_mark_eV": -3.8}, "Ga 4p": {"electrons_per_atom": 1.9, "centre_eV": -3.25, "lower_mark_eV": -9.2, "upper_mark_eV": -0.4}, "Sb 5s": {"electrons_per_atom": 1.6, "centre_eV": -9.57, "lower_mark_eV": -10.6, "upper_mark_eV": -5.6}, "Sb 5p": {"electrons_per_atom": 4.0, "centre_eV": -2.64, "lower_mark_eV": -5.0, "upper_mark_eV": -1.6}, "N 2p": {"electrons_per_atom": 4.5, "centre_eV": -2.57, "lower_mark_eV": -4.3, "upper_mark_eV": -1.7}}, "states_at_the_fermi_level_per_eV_per_atom": 0.39, "mean_states_per_eV_per_atom_in_ranges_from_the_fermi_level": {"−1.5 to 0 eV": 0.15, "−0.3 to 0 eV": 0.32, "0 to 0.3 eV": 0.36, "0 to 1.5 eV": 0.38}, "shares_at_the_fermi_level_percent": {"Ba 5d": 51, "Ga 4p": 18, "Sb 5p": 12, "N 2p": 8, "Ga 4s": 3, "Sb 5s": 1, "the rest": 6}, "states_at_the_fermi_level_per_eV_per_atom_of_its_element": {"Ba 5d": 0.5, "Ga 4s": 0.065, "Ga 4p": 0.35, "Sb 5s": 0.026, "Sb 5p": 0.24, "N 2p": 0.15}}, "structure": {"cell": {"a": 7.296, "b": 4.294, "c": 9.782, "beta": 111.76}, "sites": [["Ba", "2e", 0.203, 0.25, 0.3778], ["Ba", "2e", 0.2066, 0.25, 0.9745], ["Ga", "2e", 0.5471, 0.25, 0.7352], ["Sb", "2e", 0.683, 0.25, 0.2929], ["N", "2e", 0.8195, 0.25, 0.8414]], "relaxed_in": "r²SCAN+rVV10", "starting_structure": "a calculated one from the Alexandria database"}, "ground_state": {"method": "r²SCAN+rVV10", "program": "our DFT code", "energy_above_hull_meV_per_atom": 127, "magnetic_order": "none"}, "notes_on_the_results": {"notes": ["Within 1.5 eV of the Fermi level the density of states, per eV and atom and averaged over about 0.1 eV, is highest (0.62) at +1.05 eV. Unaveraged, it is under 0.002, as in a gap or a very light band, from about −1.13 to −0.68 eV."]}, "run_times": {"this_property": ["Our DFT code, r²SCAN+rVV10 single point with density of states, 2 runs (10 atoms, 192 k-points, 1,200-point k-mesh for the density of states): 31 s to 2.1 min each on 16 vCPUs.", "Of these, the runs added for the analysis of the shells (methods run: r²SCAN+rVV10) used 8.3 vCPU-minutes.", "Of these, the runs added for the analysis of the Fermi level (methods run: r²SCAN+rVV10) used 34 vCPU-minutes.", "A calculation may also rest on runs that weren't added for it."]}}